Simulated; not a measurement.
{"formula": "In4(P2S6)3", "space_group": "P2_1/c", "property": "one free layer's structure and bands, and the energy to peel it off the crystal", "method": {"name": "r²SCAN+rVV10, with HSE06 for the gap that is marked so", "program": "dft", "known_error": "In our tests its exfoliation energies lay within the wide scatter of measurements for three crystals and 35% under the one measurement for a fourth, the gaps of 11 monolayers were on average a fifth narrower than tunnelling spectra give on a substrate (which itself narrows them), and the ionisation energies of three dichalcogenides were within 0.15 eV of the usual values on a substrate, so that with the narrow gaps their affinities came out 0.4 to 0.6 eV too large, while wide-gap BN's ionisation energy was 1.5 eV too small. Those tests were all without HSE06."}, "notes": ["The layer's values leave out spin–orbit coupling.", "The shortest contact between the crystal's layers is S–S.", "The layer was relaxed with about 14 Å of vacuum between its images, keeping its symmetry, and wasn't tested for distortions or unstable vibrations. Its cell is converged to about 0.3% by its stress, with any steps made between relaxations in fixed cells.", "The space group and the ground state are the bulk crystal's, as are the sizes of the errors in the later notes, though their warnings about the method hold for the layer too.", "The remaining notes are on the crystal's structure and ground state.", "The gap in r²SCAN+rVV10 is typically 20 to 30% too narrow, by our tests."], "caution": "Some of these results are doubtful; see the notes after them.", "structure": {"free_layer": {"layer_group_in_its_standard_setting": "p2_1/b11", "cell": {"a": 10.537, "b": 18.248, "gamma": 90.0}, "columns": ["element", "x", "y", "height_Å"], "atoms": [["In", 0.6785, 0.9897, -0.016], ["In", 0.8215, 0.4897, -0.016], ["In", 0.6494, 0.6758, -0.003], ["In", 0.8506, 0.1758, -0.003], ["In", 0.1494, 0.8242, 0.003], ["In", 0.3506, 0.3242, 0.003], ["In", 0.1785, 0.5103, 0.016], ["In", 0.3215, 0.0103, 0.016], ["P", 0.0127, 0.3331, -1.113], ["P", 0.4873, 0.833, -1.113], ["P", 0.5036, 0.5032, -1.111], ["P", 0.9964, 0.0032, -1.111], ["P", 0.5079, 0.1656, -1.11], ["P", 0.9921, 0.6656, -1.11], ["P", 0.0079, 0.3344, 1.11], ["P", 0.4921, 0.8344, 1.11], ["P", 0.0036, 0.9968, 1.111], ["P", 0.4964, 0.4968, 1.111], ["P", 0.5127, 0.1669, 1.113], ["P", 0.9873, 0.6669, 1.113], ["S", 0.6486, 0.7842, -1.701], ["S", 0.8514, 0.2841, -1.701], ["S", 0.6553, 0.4438, -1.697], ["S", 0.8447, 0.9438, -1.697], ["S", 0.1525, 0.6148, -1.691], ["S", 0.3475, 0.1148, -1.691], ["S", 0.1731, 0.2831, -1.685], ["S", 0.3269, 0.7831, -1.685], ["S", 0.5166, 0.2709, -1.68], ["S", 0.9834, 0.7709, -1.68], ["S", 0.1578, 0.9463, -1.643], ["S", 0.3422, 0.4463, -1.643], ["S", 0.0099, 0.1089, -1.628], ["S", 0.4901, 0.6089, -1.628], ["S", 0.0053, 0.4433, -1.616], ["S", 0.4947, 0.9433, -1.616], ["S", 0.6735, 0.1117, -1.61], ["S", 0.8265, 0.6117, -1.61], ["S", 0.1736, 0.3883, 1.61], ["S", 0.3264, 0.8883, 1.61], ["S", 0.5053, 0.0567, 1.616], ["S", 0.9947, 0.5567, 1.616], ["S", 0.5099, 0.3911, 1.628], ["S", 0.9901, 0.8911, 1.628], ["S", 0.6578, 0.5537, 1.643], ["S", 0.8422, 0.0537, 1.643], ["S", 0.0166, 0.2291, 1.68], ["S", 0.4834, 0.7291, 1.68], ["S", 0.6731, 0.2169, 1.685], ["S", 0.8269, 0.7169, 1.685], ["S", 0.6525, 0.8852, 1.691], ["S", 0.8475, 0.3852, 1.691], ["S", 0.1553, 0.0562, 1.697], ["S", 0.3447, 0.5562, 1.697], ["S", 0.1486, 0.7158, 1.701], ["S", 0.3514, 0.2159, 1.701]], "relaxed_in": "r²SCAN+rVV10"}, "bulk_crystal": {"cell": {"a": 6.854, "b": 10.537, "c": 18.248, "beta": 107.34}, "sites": [["In", "4e", 0.0004, 0.1497, 0.3242], ["In", "4e", 0.002, 0.179, 0.0107], ["P", "4e", 0.1691, 0.0085, 0.8533], ["P", "4e", 0.1711, 0.5129, 0.6861], ["P", "4e", 0.1704, 0.0035, 0.516], ["S", "4e", 0.2463, 0.5057, 0.584], ["S", "4e", 0.2469, 0.5107, 0.9184], ["S", "4e", 0.2465, 0.1739, 0.9158], ["S", "4e", 0.2538, 0.0183, 0.7571], ["S", "4e", 0.2517, 0.6579, 0.0818], ["S", "4e", 0.2587, 0.6523, 0.4136], ["S", "4e", 0.2581, 0.6734, 0.7459], ["S", "4e", 0.2601, 0.1487, 0.2448], ["S", "4e", 0.2606, 0.1554, 0.5851]], "relaxed_in": "r²SCAN+rVV10", "starting_structure": "a measured one from the Crystallography Open Database"}}, "values": {"exfoliation_energy_meV_per_Å2": 15.7, "exfoliation_energy_meV_per_atom": 54, "layer_band_gap_eV": 2.14, "layer_gap_is_direct": true, "layer_valence_top_at": "Γ", "layer_conduction_bottom_at": "Γ", "layer_band_gap_hse06_eV": 2.75, "layer_ionisation_energy_eV": 6.46, "layer_electron_affinity_eV": 4.32, "layer_magnetic_order": "none", "layer_thickness_between_outermost_nuclei_Å": 3.4, "layer_strain_when_freed_percent": 0.0, "layer_spacing_in_the_crystal_Å": 6.54, "shortest_contact_between_layers_Å": 3.72}, "ground_state": {"method": "r²SCAN+rVV10", "program": "dft", "energy_above_hull_meV_per_atom": 0, "magnetic_order": "none"}, "notes_on_the_results": {"notes": ["Where the edges lie is less sure than the gap, since other valleys may come close.", "In HSE06, by the DFT code, at the same positions and without spin–orbit coupling, the layer's gap is 2.75 eV, direct or nearly so. The crystal's gap in HSE06 is 2.54 eV."]}, "run_times": {"this_property": ["r²SCAN+rVV10 single point, 9 runs (56 atoms): from 21 s (30 k-points) to 33 s (6 k-points, cell with vacuum) on 16 vCPUs (AMD EPYC), summing to 4.0 min.", "r²SCAN+rVV10 relaxation in a fixed cell, 3 runs (56 atoms, 6 k-points, cell with vacuum): from 39 s (7 steps) to 44 s (5 steps) on 16 vCPUs (AMD EPYC), summing to 2.0 min.", "r²SCAN+rVV10 single point with band energies, 2 runs (56 atoms, 6 k-points, cell with vacuum): 85 s (bands at 16 k-points) and 3.4 min (bands at 32 k-points) on 16 vCPUs (AMD EPYC).", "HSE06 single point with band energies, 2 runs (56 atoms): 56 s (4 k-points, bands at 2 k-points) and 57 s (2 k-points, bands at 1 k-point, cell with vacuum) on 32 vCPUs (AMD EPYC).", "Together these used 3.9 vCPU-hours."]}}